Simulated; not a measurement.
{"formula": "Rb2KMoF6", "space_group": "Fm-3m", "property": "band gap", "method": {"name": "HSE06, without phonons or spin–orbit coupling", "program": "dft", "known_error": "In our one test on a magnet of a 4d or 5d metal HSE06's gap was about 2 eV wider than the measured one, and in 44 magnetic insulators of 3d metals it missed by 0.7 eV on average."}, "notes": ["The least direct gap is taken within one spin.", "Excitations within a partly filled d shell can absorb light far below this gap.", "An atomic sphere holds only a third to three quarters of a 4d or 5d ion's spin.", "The remaining notes are on the crystal's structure and ground state.", "A real form can lie above another if it is made at high pressure or temperature. DFT can also misrank two forms, as r²SCAN puts rutile above anatase, and hcp Co above bcc.", "The gap in r²SCAN+U may be too narrow, but a U on Mo or W can also open a gap in a crystal that is really a metal.", "r²SCAN+U can choose the wrong magnetic order, or give one to a crystal that really has none."], "caution": "The crystal's structure or ground state is in some doubt; see the notes after the results.", "structure": {"cell": {"a": 9.083}, "sites": [["Rb", "8c", 0.25, 0.25, 0.25], ["K", "4a", 0, 0, 0], ["Mo", "4b", 0.5, 0.5, 0.5], ["F", "24e", 0.2735, 0, 0]], "relaxed_in": "r²SCAN+U (U = 2.7 eV on Mo)", "starting_structure": "a calculated one from the Materials Project"}, "values": {"band_gap_eV": 3.82, "gap_type": "indirect", "valence_top_at": "W", "conduction_bottom_at": "Γ", "least_direct_gap_eV": 3.95, "least_direct_gap_at": "Γ", "sizes_of_the_largest_moments_within_atomic_spheres_μB": {"Mo": 1.73}}, "ground_state": {"method": "r²SCAN+U", "program": "dft", "energy_above_hull_meV_per_atom": 12, "band_gap_eV": 3.88, "magnetic_order": "ferromagnetic", "kind_of_order_is_decided_in_this_method": false}, "notes_on_the_results": {"notes": ["Both edges belong to the majority spin.", "The remaining notes are on the crystal's structure and ground state.", "The crystal lies 12 meV per atom above another structure of this formula, one from our own calculations in space group I4/m.", "The magnetic order is undecided, since the lowest states are too close to rank with confidence.", "The gap depends on the order: in r²SCAN+U and on the same k-points, another state, with opposed spins and no net moment, has a gap that is 0.08 eV wider."]}, "run_times": {"this_property": ["HSE06 single point with band energies (10 atoms, 3×3×3 k-mesh, bands at 4 k-points, spin-polarised): 19 s on 16 vCPUs (AMD EPYC).", "PBEsol+U single point (10 atoms, 16 k-points, spin-polarised): 7 s on 4 vCPUs (AMD EPYC).", "HSE06 single point (10 atoms, 3×3×3 k-mesh, spin-polarised): 15 s on 16 vCPUs (AMD EPYC).", "Together these used 9.5 vCPU-minutes."]}}